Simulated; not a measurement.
{"material": "P4/mmm TiAlN₂(001) [rock salt (100)] on C2/m Ni₃Sn₄(001)", "family": "joints between two conductors", "design": {"substrate": "Ni3Sn4", "film": "TiAlN2", "fit": 1}, "method": "One abrupt interface between two stoichiometric slabs in vacuum, at 0 K, with the film strained to the substrate. Indices are on the axes of each space group's standard setting. Each crystal was relaxed beforehand in r²SCAN+rVV10 in VASP. The learned potential PET-MAD ranked its faces and endings, and with D3 chose the arrangement, and but for magnetic metals and some other magnets set the film's thinning and inner displacements and each slab's far face, which DFT holds as they are. r²SCAN+rVV10 in our DFT code (PAW, 480 eV, dipole correction) relaxed up to 6 Å on each side of the interface, and the same atoms of each slab alone, for up to three pairs of endings. The values are those of the pair with the highest work of separation less the cost of its two cuts, which is the potential's less what the bare slabs gain in DFT.", "check_against_measurements": {"summary": "The works were compared with published values for 30 pairs. The 6 pairs of solid elements, whose values rest on estimated surface energies, were 0.27 J/m² off (root mean square), but the 24 of a metal on a carbide, nitride or boride, mostly measured as liquid drops and then raised by 28% (the median by which the solid metals' calculated surface energies exceed their liquids' measured surface tensions), were 1.3 J/m² too high on average, and their differences hardly beat predicting none (1.15 against 1.26 J/m²). The work functions of 41 faces, nearly all of elements, were 0.31 eV off, and 0.11 eV too low on average. Works between other compounds, and the distance, are unchecked. About a fifth of the library was added after this comparison: most of its magnets, ordered alloys and semimetals, every crystal of over 24 atoms, and those with Pr, Nd or a noble gas.", "properties": {"work of separation": {"bar": "missed, with an error in a change of 1.18 J/m², against a bar of 0.45 and 1.44 for predicting no change", "least_change_taken_as_resolved": "1.45 J/m²"}, "contact potential": {"bar": "missed, with an error in a change of 0.41 eV, against a bar of 0.30 and 0.82 for predicting no change", "least_change_taken_as_resolved": "0.45 eV"}}}, "warnings": ["Under this face, TiAlN₂'s ordered cell has planes with unlike shares of Al and Ti, where a random alloy's are alike. So its bare levels and the values belong to this ordering and ending, and needn't be the alloy's.", "TiAlN₂ is a small ordered cell, which stands for a crystal whose mixed atoms are usually disordered.", "Nothing tests how far the two crystals would react in time, or whether this interface could be grown. Other faces, endings or oxygen contents can give very different values."], "substrate": {"formula": "Ni3Sn4", "space_group": "C2/m", "lattice_lengths_A": [12.135, 4.041, 5.201], "face": "(001)", "cells_in_the_ending": 1, "outer_planes_before_relaxing": "NiSn, Sn at 0.7 Å, Ni at 1.7 Å, Sn at 2.6 Å", "on_the_relaxed_bare_face": "each element's outermost atom lies at a depth of 0.0 Å for Sn and 0.1 Å for Ni", "bare_work_function_eV": 4.41}, "film": {"formula": "TiAlN2", "space_group": "P4/mmm", "lattice_lengths_A": [2.923, 2.923, 4.207], "face": "(001)", "cells_in_the_ending": 1, "outer_planes_before_relaxing": "TiN, AlN at 2.1 Å", "on_the_relaxed_bare_face": "each element's outermost atom lies at a depth of 0.0 Å for N, 0.1 Å for Ti and 2.1 Å for Al", "note": "The lattice lengths are the unstrained crystal's, and the bare levels the strained film's.", "bare_work_function_eV": 1.6}, "fit": "3 cells of TiAlN₂(001) on 1 of Ni₃Sn₄(001), with [110] along [010], in 24.5 Å² and 57 atoms; the film is strained by −2.2% and −2.3% in the plane and +2.1% along its normal", "values": {"work_of_separation_J_per_m2": 2.37, "shortest_distance_across_A": 2.01, "contact_potential_eV": -2.82}, "standard_errors": {}, "definitions": {"work_of_separation_J_per_m2": "The energy to part the interface into two relaxed slabs, with the film still strained.", "shortest_distance_across_A": "The shortest distance between an atom of the substrate and one of the film.", "contact_potential_eV": "The film's work function less the substrate's, on the bare faces that join."}, "search": ["the learned potential PET-MAD, with D3's dispersion, relaxed 32 placings of 2 pairs of endings, and has a work of separation of 2.36 J/m² for this one", "Ni₃Sn₄ ends, before relaxing and in one cell of its face, in NiSn, Sn at 0.7 Å, Ni at 1.7 Å, Sn at 2.6 Å", "TiAlN₂ ends, before relaxing and in one cell of its face, in TiN, AlN at 2.1 Å", "TiAlN₂'s indices are on its ordered cell's axes, and its (001) is the (100) face of its parent rock salt"], "other_endings": ["in the same DFT with TiAlN₂ ending in AlN, TiN at 2.1 Å, which ranks 1.00 J/m² behind: contact potential −2.01 eV and work of separation 1.38 J/m², with a bare work function of 2.40 eV for TiAlN₂ and Al–Ni nearest across (its joined cell's furthest atom, of Al, moved 0.60 Å)"], "bonding": "shortest distance across 2.01 Å (N–Ni, the film's atom first); contacts within 1.17 times their covalent radii and 0.7 Å of both atoms' shortest: N–Ni 4.1 per nm² at 2.01 Å, Ti–Ni 8.2 per nm² at 2.63–2.71 Å, Ti–Sn 28.6 per nm² at 2.90–3.37 Å", "structure": {"cell_A": [[4.041, 0.0, 0.0], [-2.02, 6.068, 0.0], [0.0, 0.0, 40.32]], "symbols": "Ni Sn Sn Ni Sn Sn Ni Ni Sn Sn Ni Sn Sn Ni Ni Sn Sn Ni Sn Sn Ni Al N Ti N Al N Ti N Al N Ti N Al N Ti N Al N Ti N Al N Ti N Al N Ti N Al N Ti N Al N Ti N", "substrate_atoms": 21, "positions_from_the_learned_potential_A": [[-0.0, 0.56, 7.24], [2.02, 2.15, 7.16], [-0.0, 5.04, 7.62], [-0.0, 2.74, 8.67], [0.0, 0.36, 9.69], [2.02, 3.19, 10.22], [0.0, 4.87, 10.38], [2.02, 5.28, 12.02], [2.02, 0.92, 12.13], [0.0, 3.71, 12.76], [0.0, 1.36, 13.7], [2.02, 5.09, 14.64], [2.02, 1.81, 15.28], [0.0, 3.52, 15.39], [2.02, 3.87, 17.07], [-0.0, 5.59, 17.1], [0.0, 2.35, 17.77], [0.0, 0.03, 18.67], [2.02, 3.77, 19.68], [2.02, 0.48, 20.11], [0.01, 2.25, 20.52], [2.02, 0.4, 33.08], [0.0, 0.39, 33.16], [0.0, 0.39, 30.96], [2.03, 0.39, 30.96], [2.02, 0.39, 28.85], [0.0, 0.39, 28.85], [0.0, 0.39, 26.72], [2.02, 0.39, 26.75], [2.02, 0.39, 24.61], [0.0, 0.4, 24.64], [0.0, 0.37, 22.48], [2.02, 0.39, 22.69], [2.02, 4.44, 33.08], [0.0, 4.44, 33.16], [0.0, 4.44, 30.96], [2.03, 4.44, 30.96], [2.02, 4.44, 28.85], [0.0, 4.44, 28.85], [0.0, 4.43, 26.72], [2.02, 4.44, 26.76], [2.02, 4.43, 24.57], [0.0, 4.43, 24.63], [0.0, 4.43, 22.32], [2.02, 4.44, 22.61], [0.0, 2.42, 33.08], [2.02, 2.42, 33.16], [2.02, 2.42, 30.96], [0.0, 2.42, 30.96], [0.0, 2.42, 28.85], [2.02, 2.42, 28.85], [2.02, 2.42, 26.72], [0.0, 2.42, 26.76], [0.0, 2.43, 24.57], [2.02, 2.42, 24.63], [2.02, 2.43, 22.39], [0.0, 2.42, 22.57]], "relaxed_positions_A": [[-0.0, 0.56, 7.24], [2.02, 2.15, 7.16], [-0.0, 5.04, 7.62], [-0.0, 2.74, 8.67], [0.0, 0.36, 9.69], [2.02, 3.19, 10.22], [0.0, 4.87, 10.38], [2.02, 5.28, 12.02], [2.02, 0.92, 12.13], [0.0, 3.71, 12.76], [0.0, 1.36, 13.7], [2.02, 5.09, 14.64], [2.02, 1.81, 15.28], [0.0, 3.52, 15.39], [2.02, 3.88, 17.06], [0.01, 5.62, 17.1], [0.01, 2.35, 17.78], [0.01, 0.01, 18.66], [2.03, 3.73, 19.68], [2.02, 0.35, 20.13], [0.01, 2.21, 20.57], [2.02, 0.41, 33.19], [-0.0, 0.4, 33.28], [0.0, 0.4, 31.08], [2.02, 0.4, 31.08], [2.02, 0.4, 28.96], [0.0, 0.4, 28.96], [0.0, 0.4, 26.81], [2.02, 0.4, 26.84], [2.02, 0.4, 24.68], [0.0, 0.41, 24.71], [0.0, 0.37, 22.44], [2.02, 0.41, 22.8], [2.02, 4.45, 33.19], [-0.0, 4.45, 33.28], [0.0, 4.45, 31.08], [2.02, 4.45, 31.08], [2.02, 4.45, 28.96], [0.0, 4.45, 28.96], [0.0, 4.44, 26.81], [2.02, 4.45, 26.86], [2.02, 4.44, 24.6], [0.0, 4.43, 24.71], [0.0, 4.45, 22.27], [2.02, 4.45, 22.64], [0.0, 2.43, 33.19], [2.02, 2.43, 33.28], [2.02, 2.42, 31.08], [0.0, 2.43, 31.08], [0.0, 2.43, 28.96], [2.02, 2.43, 28.96], [2.02, 2.44, 26.81], [0.0, 2.42, 26.86], [0.0, 2.43, 24.6], [2.02, 2.44, 24.69], [2.02, 2.43, 22.36], [0.0, 2.42, 22.57]], "largest_force_eV_per_A": 0.059}, "run_times": ["structure search with the learned potential PET-MAD and D3 (57 atoms): 157 s on 16 vCPUs (AMD EPYC).", "r²SCAN+rVV10 relaxation of a slab in our DFT code, 5 runs (21 to 57 atoms): 46 to 174 s each on 16 vCPUs (Intel Xeon).", "r²SCAN+rVV10 single point of a slab in our DFT code, 5 runs (21 to 57 atoms): 32 to 166 s each on 16 vCPUs (Intel Xeon)."]}